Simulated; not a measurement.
{"formula": "CrMn5", "space_group": "Cmmm", "property": "magnetic ground state among collinear orders", "method": {"name": "r²SCAN", "program": "dft", "known_error": "On metals of V to Ni other than oxides and halides in our tests, it told rightly whether a magnet has a net moment or is an antiferromagnet in 82 of 96, made strong magnets' net moments 14% too large on average, and gave moments to 13 of 22 that have no magnetic order. Its competing phases and elements may have used any of our builds. Put on one zero, their energies agreed within 0.13 meV per atom in nine of ten, but about one magnetic run in fifty ended in another state."}, "notes": ["The moments are spins alone, and a site's is that within a sphere whose radius is about 0.4 of its atom's shortest bond.", "A label such as Mn1 counts that element's sites, in the structure's order.", "The polarisation is averaged over about 0.1 eV.", "Moments that are too large can reverse the polarisation's sign, as they do in iron.", "r²SCAN puts the magnetic metals Cr, Fe and Co too low in energy beside many of their compounds, so one that has been made can seem unstable, most of all where that element is among its competing phases.", "In our tests r²SCAN made most magnetic metals' net moments too large, a few by over half. A weak moment can be several times too large, and even a large one may not be real.", "r²SCAN's large moments on Mn made several metals' volumes over 5% too large in our tests."], "caution": "Some of these results are doubtful; see the notes after them.", "structure": {"cell": {"a": 4.426, "b": 13.269, "c": 3.01}, "sites": [["Cr", "2a", 0, 0, 0], ["Mn", "2c", 0.5, 0, 0.5], ["Mn", "4i", 0, 0.3354, 0], ["Mn", "4j", 0, 0.1658, 0.5]], "relaxed_in": "r²SCAN", "starting_structure": "a calculated one from the Alexandria database"}, "values": {"magnetic_order": "ferrimagnetic", "kind_of_order_is_decided_in_this_method": false, "net_moment_μB_per_formula_unit": 0.35, "magnetisation_T": 0.046, "site_moments_μB": {"Cr": -3.15, "Mn1": 3.75, "Mn2": -3.81, "Mn3": 3.79}, "spin_polarisation_at_fermi_level_percent": 16, "list_of_orders": [{"order": "the ground state's order (spins opposed in all of the Mn1–Mn2 pairs at 2.65 Å, all of the Cr–Mn3 pairs at 2.67 Å, all of the Mn2–Mn3 pairs at 2.71 Å and none of the Mn3–Mn3 pairs at 3.15 Å)", "energy_meV_per_magnetic_atom": 0}, {"order": "spins opposed in all of the Mn1–Mn2 pairs at 2.65 Å, all of the Cr–Mn3 pairs at 2.67 Å, none of the Mn2–Mn3 pairs at 2.71 Å and all of the Mn3–Mn3 pairs at 3.15 Å", "energy_meV_per_magnetic_atom": 84}, {"order": "spins opposed in half of the Mn1–Mn2 pairs at 2.65 Å, half of the Cr–Mn3 pairs at 2.67 Å, half of the Mn2–Mn3 pairs at 2.71 Å and all of the Mn3–Mn3 pairs at 3.15 Å", "energy_meV_per_magnetic_atom": 92}, {"order": "Cr opposed to Mn (spins opposed in none of the Mn1–Mn2 pairs at 2.65 Å, all of the Cr–Mn3 pairs at 2.67 Å, none of the Mn2–Mn3 pairs at 2.71 Å and none of the Mn3–Mn3 pairs at 3.15 Å)", "energy_meV_per_magnetic_atom": 148}]}, "ground_state": {"method": "r²SCAN", "program": "dft", "energy_above_hull_meV_per_atom": 6}, "notes_on_the_results": {"notes": ["By their coarse meshes of k-points, the list's energies can be several meV off.", "The crystal's relaxation moved far from the starting structure.", "The magnetic order is undecided, since the lowest states are too close to rank with confidence. One of them has opposed spins and no net moment, and the values are for another. Spins are opposed in all of the Mn1–Mn2 pairs at 2.65 Å and in all of the Cr–Mn3 pairs at 2.67 Å.", "This is the lowest state found from 40 collinear starts. The list's distances and energies, per Cr or Mn atom, are from rougher runs with fewer k-points, on the structure relaxed from parallel spins. Some spins of a parallel start turned over by themselves, so there is no relaxed parallel state to compare with. The list leaves out further states, from +96 up."]}}